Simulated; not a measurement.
{"formula": "Gd2SnI2", "space_group": "P-3m1", "property": "band gap and magnetic moments under pressure", "method": {"name": "r²SCAN+rVV10, from cells of slightly less and more volume with the shape and atoms relaxed, at 0 K", "program": "dft", "known_error": "In our tests of r²SCAN on nine mostly stiff crystals without moments, the gap's dE/d ln V was on average 1.0 eV from the measured one and its dE/dP 7 meV per GPa, though a soft crystal's error per GPa can be many times that, and those tests say nothing of a magnet's slopes."}, "notes": ["Its molecules, chains or layers are only weakly bound to one another, so the modulus, and any slope per GPa, is rough.", "The remaining notes are on the crystal's structure and ground state.", "With spin–orbit coupling a gap in r²SCAN+rVV10 is usually too narrow, so it needn't be nearer the real one than the gap without.", "r²SCAN+rVV10 can choose the wrong magnetic order, or give one to a crystal that really has none."], "caution": "Some of these results are doubtful; see the notes after them.", "structure": {"cell": {"a": 4.399, "c": 10.733}, "sites": [["Gd", "2d", "1/3", "2/3", 0.1601], ["Sn", "1a", 0, 0, 0], ["I", "2d", "1/3", "2/3", 0.6597]], "relaxed_in": "r²SCAN+rVV10", "starting_structure": "a calculated one, made by putting other elements into a structure from the Materials Project or the Crystallography Open Database and relaxing it with the learned potential PET-OMat"}, "values": {"gap_slope_with_pressure_meV_per_GPa": -103, "gap_slope_with_log_volume_eV": 2.32, "least_direct_gap_slope_with_log_volume_eV": 1.93, "log_moment_slope_with_log_volume": 0.0, "hydrostatic_bulk_modulus_GPa": 22.5}, "ground_state": {"method": "r²SCAN+rVV10", "program": "dft", "energy_above_hull_meV_per_atom": 0, "band_gap_eV": 0.12, "band_gap_with_spin_orbit_eV": 0.0, "magnetic_order": "antiferromagnetic"}, "notes_on_the_results": {"notes": ["With 1% less and more volume (steps of 0.01 in ln V), and the shape and atoms relaxed, in the same magnetic order, the pressure changes by +0.24 and −0.21 GPa, which is a bulk modulus of 22.5 GPa. Each 1% of volume changes a by 0.21% and c by 0.57%.", "The r²SCAN+rVV10 gap changes by −23 meV when squeezed and by +23 meV when stretched, so dE/d ln V is 2.32 eV and dE/dP is −103.3 meV per GPa.", "The least direct gap changes by −19 meV when squeezed and by +19 meV when stretched, so its dE/d ln V is 1.93 eV and its dE/dP is −85.7 meV per GPa.", "The integral of the spin density's size, which is 2.93 μB per atom, changes by 0.00% when squeezed and by 0.00% when stretched, so d ln m/d ln V is 0.00.", "Spin–orbit coupling closes the gap in r²SCAN+rVV10, so these values, which leave it out, may be far off.", "The remaining notes are on the crystal's structure and ground state.", "In r²SCAN+rVV10, a gap as narrow as this crystal's is often half the real one, or less."]}, "run_times": {"this_property": ["r²SCAN+rVV10 relaxation in a fixed cell, 7 runs (5 atoms, 243 k-points, spin-polarised): from 9 s (2 steps) to 44 s (4 steps) on 16 vCPUs (Intel Xeon), summing to 2.6 min.", "r²SCAN+rVV10 single point with band energies, 3 runs (5 atoms, 243 k-points, bands at 70 k-points, spin-polarised): 12 to 21 s each on 16 vCPUs (Intel Xeon), summing to 51 s.", "Together these used 55 vCPU-minutes."]}}